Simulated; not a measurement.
{"reaction": "ZrCp2(OMe)2 → ZrCp2(OMe) + OMe", "what": "Loss of OMe from bis(cyclopentadienyl)dimethoxozirconium as a radical, in the gas", "ligands": {"Cp": "cyclopentadienyl", "OMe": "methoxo"}, "about": "Each species is calculated as one uncharged molecule in vacuum, in its lowest form found, whatever its form in a real solid, liquid or vapour. Molecules are chosen to fill series, and some have never been made.", "series": ["Loss of OMe from MCp2(OMe)2 as a radical, in the gas", "Loss of X from ZrCp2X2 as a radical, in the gas", "Loss of OMe from Zr(OMe)ₙCp₄₋ₙ as a radical, in the gas"], "method": {"program": "The DFT code, in Gaussian basis sets, with all electrons and scalar relativity (X2C).", "structures": "Shapes, conformers and spins were searched with the learned potential OrbMol-v2. The lowest few of each spin were then relaxed in PBE0-D3(BJ), which also gave the harmonic vibrations. That used x2c-TZVPPall on C and H, and the energies' basis on other atoms.", "energies": "Single points on those structures, each with a search for lower electronic states, in x2c-TZVPPall (quadruple zeta from K on) with added diffuse functions, and with no counterpoise correction. Open shells are unrestricted, and so is a singlet where that lowers it. Each species has the spin that is lowest in ωB97M-V, which is the main method. ωB97M(2) is a double hybrid. Its second-order term can fail badly for a partly filled d shell, above all in the first row.", "CCSD(T)": "On restricted Hartree–Fock orbitals, in x2c-TZVPPall, plus MP2's change on going to x2c-QZVPPall with added diffuse functions. Hf to Hg instead have cc-pwCVTZ-PP and cc-pwCVQZ-PP, with core potentials. The valence is correlated, with any shells just under it, and the rest is frozen. It isn't extrapolated to a complete basis.", "thermal_terms": "An ideal gas at 1 bar, of rigid rotors with PBE0-D3(BJ)'s unscaled harmonic vibrations. The entropy of modes under about 100 cm⁻¹ is damped by Grimme's formula. Only one conformer counts, so entropies and free energies of floppy molecules are rough. All the methods share these terms, and the spin–orbit shift.", "charges_and_bond_orders": "Intrinsic charges and spin populations come from the DFT code's own form of intrinsic atomic orbitals, and bond orders are Wiberg–Mayer indices in similar orbitals.", "spin_orbit_coupling": "Its shift is that of self-consistent two-component PBE0, in a triple-zeta basis with spin–orbit core potentials on heavy atoms. A light degenerate radical has its first-order lowering instead, and a free F, Cl or Br atom has its hydride's shift plus that lowering (an atom's from the DFT code's built-in PBE atom)."}, "check_against_measurements": "This reaction counts as unchecked, as the check had too few cases like it. On 30 measured transition metals' bond enthalpies (nearly all to F, Cl or methyl, and none of them to Zr or Hf), ωB97M-V is off by a mean of 18 kJ/mol (4.8%), and passes the marks that were set beforehand.", "check_of_the_search": "Of 139 random reactions that were searched again, with 2.5 times the effort and other random starts, 0 of 263 species and 2 of 32 saddles came out over 4 kJ/mol lower. The largest fall in a barrier was 41 kJ/mol (13%). The reaction enthalpies moved by a mean of 0.1 kJ/mol (0.04%). That leaves out 1 whose repeat hadn't ended.", "products_less_reactants": {"enthalpy_at_298_K_kJ_per_mol": {"ωB97M-V": 386.3, "PBE0-D3(BJ)": 369.0, "r²SCAN-D4": 372.6, "ωB97M(2)": 393.3, "CCSD(T)": 395.2}, "agreement": "The 5 values agree on its sign. They span 26 kJ/mol, or 7% of ωB97M-V's.", "its_parts_kJ_per_mol": {"ωB97M-V electronic energy": 400.8, "spin–orbit shift": -0.8, "PBE0-D3(BJ) zero-point energy": -14.8, "heating to 298 K": 1.2}, "PBE0-D3(BJ)_entropy_at_298_K_J_per_mol_K": 172, "ωB97M-V_Gibbs_energy_at_1_bar_kJ_per_mol": {"298 K": 335, "500 K": 299, "700 K": 263}, "D3(BJ)_dispersion's_part_of_PBE0's_value_kJ_per_mol": 16.1}, "the_broken_bond_in_PBE0-D3(BJ)": {"ligand": "OMe", "distances_Å": {"Zr–O": 1.948}, "bond_order": 0.94, "relaxed_force_constant_N_per_m": 277, "ligand's_intrinsic_charge_e": -0.38, "ligand's_Bader_charge_e": -0.66, "electronic_energy_to_part_the_unrelaxed_fragments_kJ_per_mol": 435, "their_relaxation_afterwards_kJ_per_mol": {"the rest": -48, "the ligand": -4}}, "ceilings_on_the_rate": {"method": "A rough ceiling, as no path was searched: the equilibrium constant, times the rate at which the two products would rejoin if every collision of hard spheres 5 Å across did so, and at most kT/h. A barrier to rejoining, a change of spin or the need to line up makes the real rate lower, perhaps by powers of ten. It's the forward rate alone, in the high-pressure limit, so a small molecule at a reactor's pressure can be far slower, and a surface far faster. The rates aren't checked against measurements, and an error of 10 kJ/mol changes one 8-fold at 300 °C. The methods share their entropies, whose error can be tenfold too, and isn't in the spread.", "200 °C": {"log10_of_the_rate_per_s": {"ωB97M-V": -23.7, "PBE0-D3(BJ)": -21.8, "r²SCAN-D4": -22.2, "ωB97M(2)": -24.4, "CCSD(T)": -24.7}, "spread_across_methods_in_powers_of_ten": 2.9, "in_ωB97M-V": {"set_by": "the products' parting", "ΔH_kJ_per_mol": 385, "log10_of_the_prefactor_of_exp(−ΔH/RT)_per_s": 18.8}}, "300 °C": {"log10_of_the_rate_per_s": {"ωB97M-V": -16.2, "PBE0-D3(BJ)": -14.7, "r²SCAN-D4": -15.0, "ωB97M(2)": -16.9, "CCSD(T)": -17.1}, "spread_across_methods_in_powers_of_ten": 2.4, "in_ωB97M-V": {"set_by": "the products' parting", "ΔH_kJ_per_mol": 384, "log10_of_the_prefactor_of_exp(−ΔH/RT)_per_s": 18.8}}, "400 °C": {"log10_of_the_rate_per_s": {"ωB97M-V": -11.0, "PBE0-D3(BJ)": -9.7, "r²SCAN-D4": -10.0, "ωB97M(2)": -11.6, "CCSD(T)": -11.7}, "spread_across_methods_in_powers_of_ten": 2.0, "in_ωB97M-V": {"set_by": "the products' parting", "ΔH_kJ_per_mol": 383, "log10_of_the_prefactor_of_exp(−ΔH/RT)_per_s": 18.7}}}, "species": [{"species": "ZrCp2(OMe)2", "name": "bis(cyclopentadienyl)dimethoxozirconium", "formula": "C12H16O2Zr", "spin": "singlet", "starts_relaxed": {"by the learned potential": 32, "by DFT, until clearly higher": 1}, "in_PBE0-D3(BJ)": {"bonds_to_the_centre": [{"ligand": "Cp", "count": 2, "binds": "by 5 of its 5 possible donor atoms", "distances_Å": {"Zr–C": [2.542, 2.563, 2.564, 2.566, 2.568]}, "sum_of_those_bonds'_orders": 1.08, "ligand's_intrinsic_charge_e": -0.34}, {"ligand": "OMe", "count": 2, "distances_Å": {"Zr–O": 1.948}, "bond_order": 0.94, "relaxed_force_constant_N_per_m": 277, "ligand's_intrinsic_charge_e": -0.38}], "angles_degrees": {"Cp–Zr–Cp": [127], "Cp–Zr–O": [106, 107], "O–Zr–O": [101]}, "centre's_charge_e": {"intrinsic": 1.45, "Bader": 2.37}, "dipole_moment_D": 0.74, "highest_filled_level_eV": -6.26, "orbital_gap_eV": 6.0, "zero_point_energy_kJ_per_mol": 660.3, "entropy_at_298_K_J_per_mol_K": 547, "strongest_harmonic_infrared_bands_[cm⁻¹,km/mol]": [[488, 177], [812, 360], [1204, 620], [1224, 254], [2973, 286]], "atoms_Å": "Zr 0.000 0.000 0.000; C 2.502 -0.334 -0.300; C 2.004 -1.593 0.115; C 1.182 -2.092 -0.906; C 1.178 -1.152 -1.964; C 2.008 -0.082 -1.595; H 3.167 0.305 0.261; H 2.213 -2.079 1.055; H 0.633 -3.021 -0.881; H 0.615 -1.232 -2.881; H 2.177 0.813 -2.172; C -1.195 1.160 1.948; C -1.417 -0.214 2.128; C -0.178 -0.828 2.397; C 0.810 0.187 2.425; C 0.185 1.409 2.140; H -1.941 1.894 1.686; H -2.360 -0.722 2.007; H -0.017 -1.879 2.583; H 1.861 0.043 2.624; H 0.673 2.369 2.062; C -0.228 3.125 -0.837; O -0.142 1.749 -0.846; H 0.723 3.586 -1.134; H -0.490 3.512 0.157; H -0.998 3.467 -1.539; C -2.241 -1.892 -1.384; O -1.583 -0.885 -0.712; H -2.750 -2.571 -0.687; H -1.553 -2.496 -1.993; H -3.000 -1.476 -2.057"}}, {"species": "ZrCp2(OMe)", "name": "bis(cyclopentadienyl)(methoxo)zirconium", "formula": "C11H13OZr", "spin": "doublet", "⟨S²⟩_in_ωB97M-V": 0.752, "starts_relaxed": {"by the learned potential": 32, "by DFT, until clearly higher": 2}, "in_PBE0-D3(BJ)": {"bonds_to_the_centre": [{"ligand": "Cp", "count": 1, "binds": "by 5 of its 5 possible donor atoms", "distances_Å": {"Zr–C": [2.492, 2.496, 2.496, 2.531, 2.531]}, "sum_of_those_bonds'_orders": 1.23, "ligand's_intrinsic_charge_e": -0.36}, {"ligand": "Cp", "count": 1, "binds": "by 5 of its 5 possible donor atoms", "distances_Å": {"Zr–C": [2.481, 2.502, 2.502, 2.556, 2.556]}, "sum_of_those_bonds'_orders": 1.19, "ligand's_intrinsic_charge_e": -0.37}, {"ligand": "OMe", "count": 1, "distances_Å": {"Zr–O": 1.944}, "bond_order": 0.98, "relaxed_force_constant_N_per_m": 289, "ligand's_intrinsic_charge_e": -0.37}], "angles_degrees": {"Cp–Zr–Cp": [133], "Cp–Zr–O": [111, 116]}, "centre's_charge_e": {"intrinsic": 1.1, "Bader": 1.86}, "centre's_intrinsic_spin_population": 0.95, "dipole_moment_D": 0.49, "highest_filled_level_eV": -4.17, "orbital_gap_eV": 3.15, "zero_point_energy_kJ_per_mol": 550.0, "entropy_at_298_K_J_per_mol_K": 485, "strongest_harmonic_infrared_bands_[cm⁻¹,km/mol]": [[487, 71], [792, 212], [815, 62], [1211, 436], [2980, 139]], "atoms_Å": "Zr 0.000 0.000 0.000; C 2.282 1.089 -0.103; C 1.744 1.431 1.147; C 0.600 2.236 0.934; C 0.455 2.406 -0.462; C 1.479 1.677 -1.109; H 3.136 0.450 -0.271; H 2.114 1.101 2.107; H -0.015 2.682 1.700; H -0.313 2.985 -0.950; H 1.651 1.622 -2.172; C -1.854 0.442 -1.704; C -2.392 0.781 -0.452; C -2.448 -0.390 0.339; C -1.956 -1.459 -0.445; C -1.571 -0.944 -1.703; H -1.667 1.122 -2.521; H -2.691 1.769 -0.136; H -2.833 -0.459 1.344; H -1.847 -2.482 -0.120; H -1.170 -1.510 -2.530; C 1.837 -2.298 1.420; O 0.856 -1.555 0.792; H 2.721 -1.687 1.650; H 1.465 -2.718 2.362; H 2.161 -3.132 0.787"}}, {"species": "OMe", "name": "methoxyl radical", "formula": "CH3O", "smiles": "C[O]", "spin": "doublet", "⟨S²⟩_in_ωB97M-V": 0.754}], "run_times": ["search over shapes, conformers and spins, with the learned potential OrbMol-v2, 3 runs (5 to 31 atoms): 16 to 385 s each on 4 vCPUs (AMD EPYC).", "PBE0-D3(BJ) relaxations and vibrations, in the DFT code, 2 runs (26 to 31 atoms): 359 to 727 s each on 16 vCPUs (AMD EPYC).", "single points in four functionals, with PBE0's charges and bond orders, in the DFT code, 2 runs (26 to 31 atoms): 293 to 379 s each on 16 vCPUs (AMD EPYC).", "PBE0-D3(BJ) relaxations and vibrations, in the DFT code (5 atoms): 26 s on 4 vCPUs (AMD EPYC).", "single points in four functionals, with PBE0's charges and bond orders, in the DFT code (5 atoms): 17 s on 4 vCPUs (AMD EPYC).", "PBE0 single points without and with spin–orbit coupling, in the DFT code (31 atoms): 45 s on 16 vCPUs (AMD EPYC).", "CCSD(T) in a triple-zeta basis, and MP2 in a quadruple-zeta one, in the DFT code, 2 runs (26 to 31 atoms): 103 to 196 s each on one H200.", "PBE0 single points without and with spin–orbit coupling, in the DFT code (26 atoms): 273 s on 8 vCPUs (AMD EPYC).", "PBE0 single points without and with spin–orbit coupling, in the DFT code (5 atoms): 7 s on 4 vCPUs (AMD EPYC).", "CCSD(T) in a triple-zeta basis, and MP2 in a quadruple-zeta one, in the DFT code (5 atoms): 16 s on 4 vCPUs (AMD EPYC).", "PBE0-D3(BJ) single points of the two unrelaxed fragments, in the DFT code (26 atoms): 45 s on 8 vCPUs (AMD EPYC)."]}